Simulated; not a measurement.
{"formula": "LiEuGdSe3", "space_group": "C2/m", "property": "relaxed structure and formation energy", "method": {"name": "r²SCAN+rVV10", "program": "dft"}, "notes": ["A learned potential took the relaxation's first steps, and DFT finished it. No distortion of lower symmetry was looked for, except any that an order of spins or orbitals brings, so the crystal may be unstable against one.", "The hull is built from a list of measured and predicted phases of these elements, in the same method. Most of those were relaxed by a learned potential and then loosely by DFT, which in a few left the potential's cell as it was.", "A label such as Se1 counts that element's sites, in the structure's order.", "Our list of phases has no other structure of this formula, so none was compared.", "r²SCAN can make the volume of a compound of divalent Eu 5% too small."], "caution": "Some of these results are doubtful; see the notes after them.", "values": {"formation_energy_eV_per_atom": -2.054, "energy_above_hull_meV_per_atom": 11, "cohesive_energy_eV_per_atom": 4.79, "band_gap_eV": 0.0, "states_at_fermi_level_per_eV_per_atom": 0.24, "unenhanced_sommerfeld_coefficient_mJ_per_K2_per_mol_of_atoms": 0.56, "density_g_per_cm3": 6.18, "volume_Å3_per_atom": 24.78, "magnetic_order": "antiferromagnetic", "kind_of_order_is_decided_in_this_method": false, "net_moment_μB_per_formula_unit": 0.0, "dimensions_of_bonding": 3, "is_polar": false, "nearest_neighbours_Å": {"Li–Se": 2.57, "Gd–Se": 2.84, "Eu–Se": 3.06}, "neighbours": {"Li": "5 Se at 2.57 to 3.03 Å [distorted LiSe₅ trigonal bipyramid]", "Eu": "7 Se at 3.06 to 3.23 Å", "Gd": "6 Se at 2.84 to 2.89 Å [GdSe₆ octahedron, angles 87 to 94°]", "Se1": "2 Li at 2.57 Å (180° apart) and 4 Eu at 3.06 Å", "Se2": "4 Li at 2.65 Å and 2 Gd at 2.85 Å", "Se3": "1 Li at 2.87 Å, 3 Gd (1 at 2.88 and 2 at 2.89 Å) and 2 Eu at 3.11 Å", "Se4": "2 Gd at 2.84 Å, 1 Li at 3.03 Å and 3 Eu (2 at 3.10 and 1 at 3.23 Å)"}, "shortest_distances_of_other_pairs_Å": {"Li–Li": 3.37, "Li–Gd": 3.85, "Li–Eu": 3.98}, "lowest_mixture_of_other_formulas": [{"formula": "LiGdSe2", "space_group": "R-3m", "share_of_atoms": 0.667, "formation_energy_eV_per_atom": -1.922, "structure_is_from": "the Materials Project"}, {"formula": "EuSe", "space_group": "Fm-3m", "share_of_atoms": 0.333, "formation_energy_eV_per_atom": -2.353, "structure_is_from": "the Materials Project"}], "energy_above_that_mixture_meV_per_atom": 11}, "structure": {"cell": {"a": 17.634, "b": 4.083, "c": 8.52, "beta": 104.23}, "sites": [["Li", "4i", 0.0011, 0, 0.6984], ["Eu", "4i", 0.3663, 0, 0.9333], ["Gd", "4i", 0.3333, 0, 0.4079], ["Se", "2a", 0, 0, 0], ["Se", "2d", 0, 0.5, 0.5], ["Se", "4i", 0.1657, 0, 0.3515], ["Se", "4i", 0.1772, 0, 0.829]], "relaxed_in": "r²SCAN+rVV10", "before_relaxation": {"source": "a calculated one from the Open Quantum Materials Database", "space_group": "C2/m", "cell": {"a": 17.727, "b": 4.095, "c": 8.562, "beta": 104.33}, "sites": [["Li", "4i", 0.0067, 0, 0.7019], ["Eu", "4i", 0.3682, 0, 0.9344], ["Gd", "4i", 0.3334, 0, 0.4094], ["Se", "2a", 0, 0, 0], ["Se", "2d", 0, 0.5, 0.5], ["Se", "4i", 0.1658, 0, 0.3501], ["Se", "4i", 0.1769, 0, 0.8279]]}}, "notes_on_the_results": {"notes": ["The states at the Fermi level are averaged over about 0.1 eV. Its bands overlap so little that this average may be what gives it most of them, so they and the Sommerfeld coefficient are only rough.", "Through its 5 Se, Li shares edges with 1 Li, 4 Eu and 4 Gd, and corners with 5 Li (Li–Se–Li 101 to 180°), 1 Eu and 1 Gd. Through its 7 Se, Eu shares faces with 2 Eu, edges with 4 Li, 3 Eu and 4 Gd, and corners with 1 Li, 2 Eu and 4 Gd. Through its 6 Se, Gd shares edges with 4 Li, 4 Eu and 4 Gd, and corners with 1 Li, 4 Eu and 1 Gd (Gd–Se–Gd 180°).", "The formation energy is relative to bcc Li, distorted bcc Eu (antiferromagnetic in r²SCAN+rVV10), ferromagnetic hcp Gd and trigonal Se.", "The magnetic order is undecided, since the lowest states are too close to rank with confidence.", "Any gap is under 0.05 eV, as the valence and conduction bands touch or nearly do. r²SCAN puts europium's filled 4f states too high, which often closes a gap. In that functional the crystal's electrons nearly fill whole bands, so the real one may well be a semiconductor.", "r²SCAN+rVV10 can choose the wrong magnetic order in a metal."], "on_the_method": {"known_error": "On compounds with a large volume per atom in our tests, it missed measured formation enthalpies by 0.06 eV per atom and volumes by 1.7% on average. Its competing phases and elements may have used any of our builds. Put on one zero, their energies agreed within 0.13 meV per atom in nine of ten, but about one magnetic run in fifty ended in another state."}}, "run_times": {"relaxation_and_ground_state": ["The learned potential PET-OMat, first guess at the structure, which DFT may not use (12 atoms): 8 s on 4 vCPUs (Intel Xeon).", "r²SCAN+rVV10 single point (12 atoms, 36 k-points, spin-polarised): 14 s on 4 vCPUs (AMD EPYC).", "r²SCAN+rVV10 single point, 30 runs (spin-polarised): from 11 s (12 atoms, 160 k-points, light settings) to 69 s (24 atoms, 96 k-points, light settings) on 16 vCPUs, summing to 17 min.", "r²SCAN+rVV10 relaxation (12 atoms, 135 k-points, spin-polarised, 6 steps): 41 s on 16 vCPUs (Intel Xeon).", "r²SCAN+rVV10 single point with band energies, 2 runs (24 atoms, 144 k-points, spin-polarised): 71 s (bands at 131 k-points) and 99 s (bands at 10 k-points) on 16 vCPUs.", "Together these used 5.4 vCPU-hours."]}}